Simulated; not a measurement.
{"formula": "HgGa4As4S", "space_group": "R3m", "property": "surface energy and band edges", "of": {"face": "(1 1 -2 0)", "termination": "HgGa4As4S, with HgGa4As4S at 2.01 Å beneath it as cut"}, "method": {"name": "r²SCAN on a slab, with HSE06 for the band edges that are marked so", "program": "dft", "known_error": "In our tests on ten faces, ionisation energies were on average 0.4 eV off in HSE06 and 0.8 in r²SCAN, and up to 1.1 and 1.7 too low (MgO), and seven faces' affinities 0.3 and 0.4 eV off on average, and up to 0.9 and 1.2; the surface energy is untested."}, "notes": ["The cut breaks 6.9 Ga–As (2.46 Å) and 1.7 Hg–S (2.61 Å) bonds per nm², for the two new faces together.", "The slab is bare and stoichiometric. A learned potential (PET-OMat) chose its cut and starting positions, from which r²SCAN relaxed it, with its middle held. A reconstruction may have been missed.", "The values leave out spin–orbit coupling."], "caution": "The crystal's structure or ground state is in some doubt; see the notes after the results.", "structure": {"cell": {"a": 4.024, "c": 49.834}, "sites": [["Hg", "3a", 0, 0, 0], ["Ga", "3a", 0, 0, 0.1982], ["Ga", "3a", 0, 0, 0.4004], ["Ga", "3a", 0, 0, 0.5968], ["Ga", "3a", 0, 0, 0.7993], ["As", "3a", 0, 0, 0.0511], ["As", "3a", 0, 0, 0.2475], ["As", "3a", 0, 0, 0.4497], ["As", "3a", 0, 0, 0.8486], ["S", "3a", 0, 0, 0.6426]], "relaxed_in": "r²SCAN", "starting_structure": "a calculated one, made by putting other elements into a structure from the Materials Project or the Crystallography Open Database and relaxing it with the learned potential PET-OMat", "slab": {"atoms": 90, "thickness_A": 18.1, "surface_cell": {"a": 6.97, "b": 16.77, "gamma": 82.0}}}, "values": {"surface_energy_J_per_m2": 0.6, "ionisation_energy_eV": 5.24, "electron_affinity_eV": 4.55, "ionisation_energy_hse06_eV": 5.43, "electron_affinity_hse06_eV": 4.35, "gap_at_face_eV": 0.68, "tensile_surface_stress_averaged_over_directions_N_per_m": 0.5, "outer_atoms_move_out_from_slab_middle_A": {"Ga": -0.47, "Hg": -0.37, "S": 0.25, "As": 0.22}}, "ground_state": {"method": "r²SCAN", "program": "dft", "energy_above_hull_meV_per_atom": 13, "magnetic_order": "none"}, "notes_on_the_results": {"notes": ["The remaining notes are on the crystal's structure and ground state.", "Without spin–orbit coupling, a narrow gap in r²SCAN of a compound of Sb, Te, Hg or Tl can be too wide as well as too narrow."]}, "run_times": {"this_property": ["The learned potential PET-OMat, first guess at the structure, which DFT may not use (10 atoms): 11 s on 4 vCPUs (AMD EPYC).", "The learned potential PET-OMat, screening and relaxations of candidate slabs, 4 runs (at most 128 atoms): from 47 s (1 face) to 8.5 min (14 faces) on 16 vCPUs, summing to 12 min.", "r²SCAN relaxation in a fixed cell, 7 runs (cell with vacuum): from 39 s (20 atoms, 24 k-points, 5 steps) to 5.5 min (90 atoms, 8 k-points, 6 steps) on 16 vCPUs (AMD EPYC), summing to 17 min.", "r²SCAN single point, 28 runs: from 28 s (20 atoms, 68 k-points) to 8.5 min (90 atoms, 28 k-points, cell with vacuum) on 16 vCPUs (AMD EPYC), summing to 72 min.", "r²SCAN single point, 3 runs: from 34 s (10 atoms, 119 k-points) to 50 s (20 atoms, 15 k-points, cell with vacuum) on 4 vCPUs (AMD EPYC), summing to 2.2 min.", "r²SCAN single point (180 atoms, 14 k-points, cell with vacuum): 16 min on 32 vCPUs (Intel Xeon).", "r²SCAN single point with band energies, 2 runs (90 atoms, cell with vacuum): 5.1 min (7 k-points, bands at 15 k-points) and 6.5 min (10 k-points, bands at 17 k-points) on 16 vCPUs (AMD EPYC).", "r²SCAN single point with band energies (10 atoms, 100 k-points, bands at 1 k-point): 16 s on 4 vCPUs (AMD EPYC).", "HSE06 single point (10 atoms, 100 k-points): 29 s on 16 vCPUs (AMD EPYC).", "HSE06 single point, 2 runs (cell with vacuum): 8.7 min (20 atoms, 15 k-points) and 47 min (60 atoms, 3 k-points) on 16 vCPUs (AMD EPYC).", "HSE06 single point (60 atoms, 4 k-points, cell with vacuum): 37 min on 32 vCPUs (AMD EPYC).", "Together these used 74 vCPU-hours.", "These runs were for 7 cuts of its faces together."]}}